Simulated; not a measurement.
{"formula": "Ca2Ir4GaP3", "space_group": "P-4m2", "property": "relaxed structure and formation energy", "method": {"name": "r²SCAN", "program": "our DFT code", "known_error": "On compounds other than oxides and halides in our tests, it missed measured formation enthalpies by 0.06 eV per atom and volumes by 1.6% on average. Its competing phases and elements may have used any of our builds. Put on one zero, their energies agreed within 0.13 meV per atom in nine of ten, but about one magnetic run in fifty ended in another state."}, "notes": ["A learned potential took the relaxation's first steps, and DFT finished it. No distortion of lower symmetry was looked for, except any that an order of spins or orbitals brings, so the crystal may be unstable against one.", "The values with spin–orbit coupling rest on a further run, with no atom moved. All the others leave it out. In our tests on six compounds, our DFT code and VASP differed by 0.01 eV per atom on average in the coupling's effect on the formation energy.", "The hull is built from a list of measured and predicted phases of these elements, in the same method. Most of those were relaxed by a learned potential and then loosely by DFT, which in a few left the potential's cell as it was.", "In our tests the cohesive energies of 22 transition metals missed by 0.4 eV per atom on average, and a compound carries its elements' errors in proportion.", "The states at the Fermi level are averaged over about 0.1 eV.", "A label such as Ir1 counts that element's sites, in the structure's order.", "Our list of phases has no other structure of this formula, so none was compared."], "structure": {"cell": {"a": 4.063, "c": 9.909}, "sites": [["Ca", "2g", 0, 0.5, 0.2519], ["Ir", "1a", 0, 0, 0], ["Ir", "1b", 0.5, 0.5, 0], ["Ir", "2g", 0, 0.5, 0.6367], ["Ga", "1c", 0.5, 0.5, 0.5], ["P", "1d", 0, 0, 0.5], ["P", "2g", 0, 0.5, 0.8662]], "relaxed_in": "r²SCAN", "before_relaxation": {"source": "a calculated one from the Alexandria database", "space_group": "P-4m2", "cell": {"a": 4.094, "c": 9.995}, "sites": [["Ca", "2g", 0, 0.5, 0.2517], ["Ir", "1a", 0, 0, 0], ["Ir", "1b", 0.5, 0.5, 0], ["Ir", "2g", 0, 0.5, 0.6369], ["Ga", "1c", 0.5, 0.5, 0.5], ["P", "1d", 0, 0, 0.5], ["P", "2g", 0, 0.5, 0.8664]]}}, "values": {"formation_energy_eV_per_atom": -0.879, "energy_above_hull_meV_per_atom": 67, "cohesive_energy_eV_per_atom": 5.45, "band_gap_eV": 0.0, "states_at_fermi_level_per_eV_per_atom": 0.27, "unenhanced_sommerfeld_coefficient_mJ_per_K2_per_mol_of_atoms": 0.65, "density_g_per_cm3": 10.27, "volume_Å3_per_atom": 16.36, "magnetic_order": "none", "formation_energy_with_spin_orbit_eV_per_atom": -0.864, "band_gap_with_spin_orbit_eV": 0.0, "states_at_fermi_level_with_spin_orbit_per_eV_per_atom": 0.28, "dimensions_of_bonding": 3, "is_polar": false, "nearest_neighbours_Å": {"Ir–P": 2.27, "Ir–Ga": 2.44, "Ca–Ir": 3.08}, "neighbours": {"Ca": "8 Ir (4 at 3.08 and 4 at 3.22 Å), 6 P (4 at 3.10 and 2 at 3.19 Å) and 2 Ga at 3.19 Å [CaP₆ trigonal prism; 1 more P at 3.82 Å]", "Ir1 and Ir2": "4 P at 2.43 Å, 4 Ir at 2.87 Å and 4 Ca at 3.22 Å [IrP₄ tetrahedron, angles 107 to 114°]", "Ir3": "3 P (1 at 2.27 and 2 at 2.44 Å), 2 Ga at 2.44 Å and 4 Ca at 3.08 Å", "Ga": "4 Ir at 2.44 Å, 4 P at 2.87 Å and 4 Ca at 3.19 Å", "P1": "4 Ir at 2.44 Å, 4 Ga at 2.87 Å and 4 Ca at 3.19 Å [distorted PIr₄Ga₄Ca₄ cuboctahedron]", "P2": "5 Ir (1 at 2.27 and 4 at 2.43 Å) and 4 Ca at 3.10 Å"}, "lowest_mixture_of_other_formulas": [{"formula": "Ca4Ir8P7", "space_group": "P2_1/m", "share_of_atoms": 0.655, "formation_energy_eV_per_atom": -1.003, "structure_is_from": "the Materials Project"}, {"formula": "CaIrP", "space_group": "P2_13", "share_of_atoms": 0.176, "formation_energy_eV_per_atom": -1.132, "structure_is_by_analogy": true}, {"formula": "Ir3Ga5", "space_group": "P-4n2", "share_of_atoms": 0.138, "formation_energy_eV_per_atom": -0.517, "structure_is_from": "the Materials Project"}, {"formula": "CaIr4Ga4", "space_group": "P4/mmm", "share_of_atoms": 0.031, "formation_energy_eV_per_atom": -0.592, "structure_is_from": "our own calculations"}], "energy_above_that_mixture_meV_per_atom": 67}, "notes_on_the_results": {"notes": ["Through its 6 P, Ca shares faces with 2 Ca, edges with 2 Ca, 9 Ir and 2 Ga, and corners with 8 Ca (Ca–P–Ca 126 to 136°), 10 Ir and 4 Ga. Through their 4 P, Ir1 and Ir2 each share edges with 4 Ca and 4 Ir, and corners with 8 Ca and 8 Ir (Ir–P–Ir 114 to 123°). Through its 3 P, Ir3 shares edges with 5 Ca and 2 Ga, and corners with 2 Ca, 10 Ir (Ir–P–Ir 108 to 123°) and 4 Ga. Through its 4 P, Ga shares edges with 4 Ca, 4 Ir and 4 Ga, and corners with 8 Ca, 8 Ir and 4 Ga (Ga–P–Ga 180°).", "The formation energy is relative to fcc Ca, fcc Ir, α-Ga and black P (measured enthalpies usually start from red P or else from white P, which lies higher).", "No lower state came from starting with parallel spins."]}, "run_times": {"relaxation_and_ground_state": ["The learned potential PET-MAD, first guess at the structure, which DFT may not use (10 atoms): 9 s on 4 vCPUs (AMD EPYC).", "Our DFT code, r²SCAN single point, 5 runs (10 atoms): from 12 s (196 k-points, light settings) to 29 s (576 k-points) on 4 vCPUs, summing to 95 s.", "Our DFT code, r²SCAN relaxation (10 atoms, 256 k-points, 6 steps): 13 s on 16 vCPUs (AMD EPYC).", "Our DFT code, r²SCAN single point with band energies (10 atoms, 256 k-points, bands at 148 k-points): 14 s on 16 vCPUs (AMD EPYC).", "Our DFT code, r²SCAN single point with density of states (10 atoms, 147 k-points, 1,176-point k-mesh for the density of states): 26 s on 4 vCPUs (Intel Xeon).", "Our DFT code, r²SCAN+SOC single point with density of states (10 atoms, 147 k-points, 1,176-point k-mesh for the density of states): 32 s on 16 vCPUs (AMD EPYC).", "Together these used 24 vCPU-minutes."]}}